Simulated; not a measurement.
{"formula": "BaRuIrAs2", "space_group": "I-4m2", "property": "relaxed structure and formation energy", "method": {"name": "r²SCAN", "program": "our DFT code", "known_error": "On compounds other than oxides and halides in our tests, it missed measured formation enthalpies by 0.06 eV per atom and volumes by 1.6% on average. Its competing phases and elements may have used any of our builds. Put on one zero, their energies agreed within 0.13 meV per atom in nine of ten, but about one magnetic run in fifty ended in another state."}, "notes": ["A learned potential took the relaxation's first steps, and DFT finished it. No distortion of lower symmetry was looked for, except any that an order of spins or orbitals brings, so the crystal may be unstable against one.", "The values with spin–orbit coupling rest on a further run, with no atom moved. All the others leave it out. In our tests on six compounds, our DFT code and VASP differed by 0.01 eV per atom on average in the coupling's effect on the formation energy.", "The hull is built from a list of measured and predicted phases of these elements, in the same method. Most of those were relaxed by a learned potential and then loosely by DFT, which in a few left the potential's cell as it was.", "In our tests the cohesive energies of 22 transition metals missed by 0.4 eV per atom on average, and a compound carries its elements' errors in proportion.", "The states at the Fermi level are averaged over about 0.1 eV.", "Our list of phases has no other structure of this formula, so none was compared."], "structure": {"cell": {"a": 4.118, "c": 12.721}, "sites": [["Ba", "2a", 0, 0, 0], ["Ru", "2c", 0, 0.5, 0.25], ["Ir", "2d", 0, 0.5, 0.75], ["As", "4e", 0, 0, 0.3521]], "relaxed_in": "r²SCAN", "before_relaxation": {"source": "a calculated one from the Open Quantum Materials Database", "space_group": "I-4m2", "cell": {"a": 4.152, "c": 12.614}, "sites": [["Ba", "2a", 0, 0, 0], ["Ru", "2c", 0, 0.5, 0.25], ["Ir", "2d", 0, 0.5, 0.75], ["As", "4e", 0, 0, 0.3544]]}}, "values": {"formation_energy_eV_per_atom": -0.817, "energy_above_hull_meV_per_atom": 0, "cohesive_energy_eV_per_atom": 5.06, "band_gap_eV": 0.0, "states_at_fermi_level_per_eV_per_atom": 0.43, "unenhanced_sommerfeld_coefficient_mJ_per_K2_per_mol_of_atoms": 1.0, "density_g_per_cm3": 8.94, "volume_Å3_per_atom": 21.57, "magnetic_order": "none", "formation_energy_with_spin_orbit_eV_per_atom": -0.806, "band_gap_with_spin_orbit_eV": 0.0, "states_at_fermi_level_with_spin_orbit_per_eV_per_atom": 0.42, "dimensions_of_bonding": 3, "is_polar": false, "nearest_neighbours_Å": {"Ir–As": 2.43, "Ru–As": 2.43, "Ba–As": 3.47}, "neighbours": {"Ba": "8 As at 3.47 Å [BaAs₈ cube]", "Ru": "4 As at 2.43 Å and 4 Ir at 2.91 Å [RuAs₄ tetrahedron, angles 107 to 116°]", "Ir": "4 As at 2.43 Å and 4 Ru at 2.91 Å [IrAs₄ tetrahedron, angles 107 to 116°]", "As": "2 Ru at 2.43 Å, 2 Ir at 2.43 Å and 4 Ba at 3.47 Å"}, "shortest_distances_of_other_pairs_Å": {"Ba–Ru": 3.79, "Ba–Ir": 3.79}, "lowest_mixture_of_other_formulas": [{"formula": "BaIr2As2", "space_group": "I4/mmm", "share_of_atoms": 0.5, "formation_energy_eV_per_atom": -0.754, "structure_is_by_analogy": true}, {"formula": "BaRu2As2", "space_group": "I4/mmm", "share_of_atoms": 0.5, "formation_energy_eV_per_atom": -0.813, "structure_is_from": "the Materials Project"}], "energy_above_that_mixture_meV_per_atom": -34}, "notes_on_the_results": {"notes": ["Through its 8 As, Ba shares faces with 4 Ba, edges with 4 Ba, 4 Ru and 4 Ir, and corners with 8 Ru and 8 Ir. Through its 4 As, Ru shares edges with 4 Ba and 4 Ir, and corners with 8 Ba and 4 Ru (Ru–As–Ru 116°). Through its 4 As, Ir shares edges with 4 Ba and 4 Ru, and corners with 8 Ba and 4 Ir (Ir–As–Ir 116°).", "The formation energy is relative to bcc Ba, hcp Ru, fcc Ir and black As (not its usual form).", "The relaxed crystal is itself among the listed phases, one from Alexandria.", "No lower state came from starting with parallel or opposed spins."]}, "run_times": {"relaxation_and_ground_state": ["The learned potential PET-MAD, first guess at the structure, which DFT may not use (5 atoms): 12 s on 4 vCPUs (AMD EPYC).", "Our DFT code, r²SCAN single point, 8 runs: from 10 s (5 atoms, 288 k-points, light settings) to 21 s (10 atoms, 144 k-points, spin-polarised, light settings) on 4 vCPUs (AMD EPYC), summing to 2.0 min.", "Our DFT code, r²SCAN single point (10 atoms, 144 k-points, spin-polarised, light settings): 12 s on 16 vCPUs (AMD EPYC).", "Our DFT code, r²SCAN relaxation (5 atoms, 400 k-points, 6 steps): 22 s on 4 vCPUs (AMD EPYC).", "Our DFT code, r²SCAN single point with band energies (5 atoms, 400 k-points, bands at 184 k-points): 26 s on 4 vCPUs (AMD EPYC).", "Our DFT code, r²SCAN single point with density of states (5 atoms, 243 k-points, 1,944-point k-mesh for the density of states): 20 s on 4 vCPUs (AMD EPYC).", "Our DFT code, r²SCAN+SOC single point with density of states (5 atoms, 243 k-points, 1,944-point k-mesh for the density of states): 26 s on 16 vCPUs (AMD EPYC).", "Together these used 23 vCPU-minutes."]}}